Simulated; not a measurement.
{"formula": "Ni9SbAs2", "space_group": "P4/mmm", "property": "magnetic ground state among collinear orders", "method": {"name": "r²SCAN", "program": "dft", "known_error": "On metals of V to Ni other than oxides and halides in our tests, it told rightly whether a magnet has a net moment or is an antiferromagnet in 82 of 96, made strong magnets' net moments 14% too large on average, and gave moments to 13 of 22 that have no magnetic order. Its competing phases and elements may have used any of our builds. Put on one zero, their energies agreed within 0.13 meV per atom in nine of ten, but about one magnetic run in fifty ended in another state."}, "notes": ["The moments are spins alone, and a site's is that within a sphere whose radius is about 0.4 of its atom's shortest bond.", "A label such as Ni1 counts that element's sites, in the structure's order.", "The values with spin–orbit coupling rest on a further run, with no atom moved and the spins started along c. All the others leave it out.", "Moments that are too large can reverse the polarisation's sign, as they do in iron.", "In our tests r²SCAN made most magnetic metals' net moments too large, a few by over half. A weak moment can be several times too large, and even a large one may not be real."], "caution": "Some of these results are doubtful; see the notes after them.", "structure": {"cell": {"a": 3.617, "c": 10.762}, "sites": [["Ni", "1a", 0, 0, 0], ["Ni", "2e", 0, 0.5, 0.5], ["Ni", "2g", 0, 0, 0.3387], ["Ni", "4i", 0, 0.5, 0.1766], ["Sb", "1c", 0.5, 0.5, 0], ["As", "2h", 0.5, 0.5, 0.337]], "relaxed_in": "r²SCAN", "starting_structure": "a calculated one from the Alexandria database"}, "values": {"magnetic_order": "ferromagnetic", "kind_of_order_is_decided_in_this_method": false, "net_moment_μB_per_formula_unit": 3.31, "magnetisation_T": 0.27, "site_moments_μB": {"Ni1": 0.25, "Ni2": 0.43, "Ni3": 0.44, "Ni4": 0.35, "As": 0.06}, "spin_polarisation_at_fermi_level_percent": -25, "with_spin_orbit": {"sizes_of_spin_moments_μB": {"Ni": {"from": 0.27, "to": 0.45}}, "net_spin_moment_μB_per_formula_unit": 3.44}, "without_it_on_the_same_k_points": {"sizes_of_spin_moments_μB": {"Ni": {"from": 0.27, "to": 0.47}}, "net_spin_moment_μB_per_formula_unit": 3.54}, "list_of_orders": [{"order": "parallel spins", "energy_meV_per_magnetic_atom": 0}, {"order": "no moments", "energy_meV_per_magnetic_atom": 3.1}]}, "ground_state": {"method": "r²SCAN", "program": "dft", "energy_above_hull_meV_per_atom": 72}, "notes_on_the_results": {"notes": ["By their coarse meshes of k-points, the list's energies can be several meV off.", "The polarisation is averaged over about 0.1 eV, and is negative since it favours the minority spin.", "The magnetic order is undecided, since the lowest states are too close to rank with confidence. One of them has no moments, and the values are for another. DFT often gives a metal weak moments that the real one lacks, so this one's may not be real.", "This is the lowest state found from 11 collinear starts. The list's distances and energies, per Ni, are from rougher runs with fewer k-points, on the structure relaxed from parallel spins. With the two compared states relaxed and with the full k-points, the best other state lies 1.6 meV per Ni higher."]}}